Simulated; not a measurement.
{"material": "amorphous Ge₅Te₈₁Se₁₄", "family": "infrared chalcogenide glasses", "design": {"base": "Te", "second": "Se", "second_percent": 14, "third": "Ge", "third_percent": 5, "fourth": null, "fourth_percent": 0}, "nominal_atomic_percent": {"Ge": 5.0, "Se": 14.0, "Te": 81.0}, "method": "One cell of this glass, which learned potentials quenched from the melt and DFT then relaxed. One cell's values scatter about the glass's. The melts were cooled under a load, which was chosen to bring six trial glasses near their measured densities. So fast a quench leaves more disorder than a real glass has, and the composition may really crystallise or unmix. VASP then calculated the cells in r²SCAN+rVV10 at one k-point, without spin. A cell counts as relaxed if no force is over 0.15 eV/Å. A learned potential proposes how the ions follow a strain or a field, and directions in which it slides are pinned. That can leave one cell's modulus a fifth too high. The moduli are Voigt's averages, an upper bound. Neighbours are counted within 0.4 Å of the sum of their covalent radii but not across four-membered rings, and their means are over the atoms. The mean bond length averages each kind of bond's median. The formation energy is from the elements' crystals and molecules, whose runs had their own cutoff and k-meshes, with no correction. The electrons' responses are plain r²SCAN's. The spectrum is of independent electrons on a finer mesh, with the empty bands raised by HSE06's shift. Tauc's line is fitted where α is 100,000 to 400,000 per cm. The index is at 1550 nm, from that spectrum alone. The index leaves out the defects' absorption, below the Tauc gap or under 0.25 eV in r²SCAN. A nearly gapless cell's index can be a fifth from the others'.", "check_against_measurements": {"summary": "Against measurements on chalcogenide films and glasses, this method's mean error, and its root-mean-square error in a change, were: density 3% low and 4% (32 cases, and 1 with no value); Young's modulus 14% low and 20% (32 cases); index 7% high and 11% (18 cases); dielectric constant κ 4% high and 24% (8 cases, and 2 with no value); Tauc gap 22% low and 29% (27 cases). Over amorphous materials of all sorts, they were 1% high and 2% for 50 bond lengths, and 1% high and 13% for 53 coordination numbers. Between like materials the Tauc gap did no better than predicting no change. There were too few cases to judge dielectric constant κ. No formation energy or thermal conductivity was compared.", "properties": {"density": {"bar": "met", "least_change_taken_as_resolved": "10%"}, "Young's modulus": {"bar": "missed, with an error in a change of 20%, against a bar of 13% and 44% for predicting no change", "least_change_taken_as_resolved": "22%"}, "refractive index": {"bar": "missed, with an error in a change of 11%, against a bar of 3.5% and 22% for predicting no change", "least_change_taken_as_resolved": "13%"}, "mean bond length": {"bar": "missed, with an error in a change of 2.7% among films, against a bar of 2% and 22% for predicting no change", "least_change_taken_as_resolved": "4%"}, "mean coordination number": {"bar": "missed, with an error in a change of 13% (15% among films), against a bar of 10% and 69% for predicting no change", "least_change_taken_as_resolved": "17%"}}, "failed": {"Tauc gap, between like materials": "an error in a change of 29%, against a bar of 9% and 24% for predicting no change"}}, "atoms_in_the_cell": {"Ge": 5, "Se": 14, "Te": 81}, "density_g_per_cm3": 5.521, "youngs_modulus_gpa": 18.351, "mean_coordination": 2.18, "mean_bond_length_angstrom": 2.738, "formation_energy_ev_per_atom": 0.088, "bulk_modulus_gpa": 16.517, "shear_modulus_gpa": 6.979, "failures": [], "structure_from_the_learned_potential": {"cubic_cell_side_angstrom": 15.153, "positions_angstrom": {"Ge": [[7.93, 7.777, 8.819], [6.399, 6.428, 5.575], [14.448, 3.375, 5.42], [2.812, 7.517, 4.425], [7.422, 2.754, 14.692]], "Se": [[1.162, 2.644, 6.67], [2.502, 8.044, 2.152], [1.091, 8.585, 5.683], [6.682, 5.978, 7.919], [14.203, 1.555, 3.822], [7.262, 2.848, 1.919], [8.325, 6.579, 4.26], [7.164, 5.014, 14.005], [12.572, 3.344, 6.923], [13.256, 11.65, 13.174], [5.667, 1.263, 14.078], [8.185, 3.878, 10.779], [4.894, 8.323, 5.374], [2.512, 5.159, 4.792]], "Te": [[10.587, 3.447, 3.395], [10.085, 13.597, 12.36], [11.133, 5.754, 15.118], [11.422, 14.785, 7.706], [2.949, 4.98, 8.663], [5.13, 4.199, 4.89], [3.73, 12.75, 8.997], [14.817, 5.856, 4.746], [3.602, 1.583, 10.294], [10.378, 0.954, 4.464], [10.113, 10.442, 7.668], [8.975, 11.123, 11.808], [12.828, 8.875, 2.549], [11.454, 9.153, 4.943], [6.02, 9.417, 2.23], [4.648, 4.836, 10.818], [4.818, 10.134, 13.467], [14.733, 12.095, 9.188], [2.328, 7.0, 13.791], [9.008, 13.617, 8.563], [0.7, 6.049, 10.114], [1.831, 14.551, 10.05], [12.926, 6.104, 2.459], [4.936, 7.564, 11.407], [14.645, 13.305, 1.281], [15.048, 0.313, 6.629], [2.366, 0.545, 0.784], [2.633, 10.639, 10.578], [4.851, 2.855, 7.378], [0.041, 2.228, 10.686], [11.996, 4.872, 11.245], [1.143, 4.285, 12.308], [7.606, 0.856, 5.085], [1.974, 13.293, 13.013], [13.941, 8.163, 8.361], [8.954, 13.996, 14.922], [14.381, 14.06, 13.39], [10.098, 4.476, 9.194], [15.146, 12.226, 3.869], [2.84, 2.515, 2.574], [1.948, 14.055, 5.036], [11.008, 8.352, 14.249], [7.808, 7.677, 11.436], [7.057, 9.241, 14.775], [5.378, 12.82, 12.916], [7.283, 10.107, 7.863], [13.689, 5.067, 13.904], [10.476, 7.568, 8.297], [5.688, 12.459, 5.518], [13.24, 10.54, 6.668], [9.548, 11.385, 0.448], [14.768, 10.033, 14.436], [10.963, 7.867, 11.449], [0.222, 1.905, 14.687], [3.856, 4.163, 0.567], [10.952, 4.921, 5.741], [13.485, 2.667, 1.572], [3.648, 11.942, 3.619], [9.135, 1.513, 11.333], [0.512, 8.404, 12.151], [6.939, 0.275, 2.431], [7.78, 0.918, 8.608], [4.49, 13.161, 1.252], [13.007, 13.298, 5.527], [9.847, 1.983, 14.158], [2.327, 10.598, 6.685], [4.894, 6.433, 1.755], [3.733, 9.037, 8.584], [12.179, 14.572, 1.729], [12.954, 14.049, 9.959], [6.038, 0.89, 11.491], [8.274, 9.658, 3.828], [11.107, 12.177, 2.643], [4.754, 0.055, 6.289], [12.565, 2.08, 11.546], [13.273, 9.866, 10.439], [0.35, 6.463, 0.59], [6.615, 11.833, 10.466], [7.718, 5.808, 1.31], [8.205, 12.495, 4.109], [2.103, 11.687, 0.31]]}}, "structure_relaxed_by_dft": {"cubic_cell_side_angstrom": 15.256, "positions_angstrom": {"Ge": [[7.877, 7.825, 8.918], [6.443, 6.448, 5.672], [14.401, 3.351, 5.524], [2.787, 7.563, 4.473], [7.396, 2.666, 14.42]], "Se": [[0.961, 2.715, 6.927], [2.568, 8.444, 2.3], [1.111, 8.569, 5.852], [6.588, 6.011, 8.038], [14.316, 1.61, 3.826], [7.538, 2.458, 1.541], [8.416, 6.669, 4.47], [7.358, 5.018, 13.979], [12.49, 3.287, 6.924], [13.297, 11.845, 13.285], [5.591, 1.3, 13.719], [8.093, 3.647, 10.428], [4.916, 8.306, 5.377], [2.374, 5.208, 4.747]], "Te": [[10.519, 3.531, 3.404], [10.296, 13.586, 12.131], [11.147, 5.738, 0.277], [11.499, 14.849, 7.617], [2.595, 5.438, 8.786], [5.205, 4.254, 4.861], [3.595, 13.076, 9.088], [14.915, 5.852, 4.999], [3.322, 1.861, 10.348], [10.419, 0.966, 4.351], [10.034, 10.436, 7.61], [8.968, 11.185, 11.659], [13.119, 8.91, 2.602], [11.639, 9.241, 4.953], [6.04, 9.343, 2.103], [4.326, 5.106, 10.862], [4.894, 10.29, 13.55], [14.883, 12.281, 9.452], [2.42, 7.34, 14.005], [9.092, 13.642, 8.359], [0.294, 6.124, 10.305], [1.76, 14.761, 10.39], [13.013, 6.155, 2.592], [4.902, 7.793, 11.361], [14.878, 13.222, 1.33], [0.359, 0.243, 6.967], [2.497, 0.252, 1.126], [2.569, 10.818, 10.466], [4.718, 3.037, 7.378], [0.026, 2.336, 11.19], [11.956, 4.968, 11.694], [1.232, 4.421, 12.8], [7.703, 0.776, 4.843], [2.039, 13.378, 13.202], [14.04, 8.121, 8.721], [9.159, 14.101, 14.689], [14.595, 14.166, 13.622], [10.28, 4.541, 9.457], [0.274, 12.263, 3.924], [3.358, 2.114, 2.904], [2.21, 14.374, 5.194], [10.948, 8.288, 14.516], [7.807, 7.746, 11.545], [7.025, 9.013, 14.743], [5.516, 12.934, 13.06], [7.23, 10.148, 7.829], [14.141, 5.27, 14.191], [10.449, 7.656, 8.404], [5.84, 12.688, 5.672], [13.388, 10.598, 6.625], [9.368, 11.461, 0.267], [14.778, 10.212, 14.578], [10.959, 7.998, 11.696], [0.43, 1.802, 15.084], [3.93, 3.871, 0.806], [10.708, 4.873, 5.834], [13.691, 2.748, 1.61], [3.955, 11.895, 3.804], [9.056, 1.249, 10.864], [0.475, 8.622, 12.338], [7.371, 15.162, 2.108], [7.579, 0.692, 8.116], [4.66, 13.175, 1.326], [13.321, 13.142, 5.418], [9.726, 1.818, 13.581], [2.317, 10.733, 6.499], [5.039, 6.188, 1.769], [3.818, 9.323, 8.459], [12.294, 14.445, 1.711], [13.036, 14.336, 9.869], [5.896, 1.072, 11.115], [8.233, 9.773, 3.734], [11.031, 12.137, 2.462], [4.687, 0.276, 6.501], [12.772, 2.317, 12.342], [13.384, 10.023, 10.633], [0.597, 6.892, 0.845], [6.587, 12.053, 10.512], [7.79, 5.73, 1.156], [8.358, 12.562, 4.083], [2.307, 11.722, 0.488]]}}, "run_times": ["melt and quench on a learned NEP in LAMMPS, and an anneal on PET-MAD-S 1.6, 6 runs (100 atoms): 597 to 1,210 s each on 4 vCPUs (AMD EPYC, Intel Xeon).", "r²SCAN+rVV10 relaxation in VASP, 6 runs (100 atoms): 1,257 to 4,182 s each on 16 vCPUs (AMD EPYC, Intel Xeon).", "a step, with no result, 4 runs: 94 to 164 s each on 16 vCPUs (AMD EPYC).", "r²SCAN+rVV10 elastic constants in VASP, 6 runs (100 atoms): 1,340 to 2,456 s each on 16 vCPUs (AMD EPYC, Intel Xeon).", "HSE06 levels in VASP, 4 runs (100 atoms): 210 to 308 s each on 16 vCPUs (AMD EPYC, Intel Xeon).", "r²SCAN optical spectrum in VASP, 4 runs (100 atoms): 820 to 969 s each on 16 vCPUs (AMD EPYC)."]}